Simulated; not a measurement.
{"formula": "Ta2CoAu", "space_group": "P4mm", "property": "relaxed structure and formation energy", "method": {"name": "r²SCAN", "program": "our DFT code", "known_error": "On magnetic metals in our tests, it missed measured formation enthalpies by 0.08 eV per atom and volumes by 2% on average. Its competing phases and elements may have used any of our builds. Put on one zero, their energies agreed within 0.13 meV per atom in nine of ten, but about one magnetic run in fifty ended in another state."}, "notes": ["A learned potential took the relaxation's first steps, and DFT finished it. No distortion of lower symmetry was looked for, except any that an order of spins or orbitals brings, so the crystal may be unstable against one.", "The values with spin–orbit coupling rest on a further run, with no atom moved and the spins started along c. All the others leave it out. In our tests on six compounds, our DFT code and VASP differed by 0.01 eV per atom on average in the coupling's effect on the formation energy.", "The hull is built from a list of measured and predicted phases of these elements, in the same method. Most of those were relaxed by a learned potential and then loosely by DFT, which in a few left the potential's cell as it was.", "In our tests the cohesive energies of 22 transition metals missed by 0.4 eV per atom on average, and a compound carries its elements' errors in proportion.", "The states at the Fermi level are averaged over about 0.1 eV.", "A label such as Ta1 counts that element's sites, in the structure's order.", "The formation energy is relative to bcc Ta, ferromagnetic fcc Co (lower in r²SCAN than its usual form) and fcc Au.", "Our list of phases has no other structure of this formula, so none was compared.", "r²SCAN puts the magnetic metals Cr, Fe and Co too low in energy beside many of their compounds, so one that has been made can seem unstable, most of all where that element is among its competing phases. In our tests, the formation energies of CoSb, Co₂P, Zr₂Co, HfCo₂, FeGe, FeSi and Cr₃Si lay about 0.1 to 0.2 eV per atom above measured ones, but those of Pt's alloys with Cr or Fe (CrPt₃, FePt, FePt₃ and Fe₃Pt) lay about as far below.", "r²SCAN can give a metal moments that are too large, or that the real one lacks, and can choose the wrong order."], "values": {"formation_energy_eV_per_atom": -0.07, "energy_above_hull_meV_per_atom": 106, "cohesive_energy_eV_per_atom": 6.09, "band_gap_eV": 0.0, "states_at_fermi_level_per_eV_per_atom": 0.38, "unenhanced_sommerfeld_coefficient_mJ_per_K2_per_mol_of_atoms": 0.9, "density_g_per_cm3": 16.12, "volume_Å3_per_atom": 15.91, "magnetic_order": "antiferromagnetic", "kind_of_order_is_decided_in_this_method": true, "net_moment_μB_per_formula_unit": 0.0, "formation_energy_with_spin_orbit_eV_per_atom": -0.096, "band_gap_with_spin_orbit_eV": 0.0, "states_at_fermi_level_with_spin_orbit_per_eV_per_atom": 0.41, "dimensions_of_bonding": 3, "is_polar": true, "nearest_neighbours_Å": {"Ta–Co": 2.59, "Co–Au": 2.75, "Ta–Au": 2.77}, "neighbours": {"Ta1": "4 Au at 2.77 Å, 8 Ta (4 at 2.90 and 4 at 3.22 Å) and 2 Co at 3.02 and 3.12 Å", "Ta2": "4 Co at 2.59 Å, 2 Au at 2.78 and 3.36 Å and 8 Ta (4 at 2.90 and 4 at 3.22 Å)", "Co": "6 Ta (4 at 2.59, 1 at 3.02 and 1 at 3.12 Å) and 4 Au at 2.75 Å", "Au": "4 Co at 2.75 Å, 6 Ta (4 at 2.77, 1 at 2.78 and 1 at 3.36 Å) and 4 Au at 3.22 Å"}, "shortest_distances_of_other_pairs_Å": {"Co–Co": 3.22}, "lowest_mixture_of_other_formulas": [{"formula": "TaCo", "space_group": "Pm-3m", "share_of_atoms": 0.5, "formation_energy_eV_per_atom": -0.207, "structure_is_from": "the Materials Project"}, {"formula": "Ta3Au2", "space_group": "I4/mmm", "share_of_atoms": 0.375, "formation_energy_eV_per_atom": -0.172, "structure_is_by_analogy": true}, {"formula": "TaAu4", "space_group": "I4/mmm", "share_of_atoms": 0.125, "formation_energy_eV_per_atom": -0.062, "structure_is_from": "Alexandria"}], "energy_above_that_mixture_meV_per_atom": 106}, "structure": {"cell": {"a": 3.22, "c": 6.137}, "sites": [["Ta", "1a", 0, 0, 0], ["Ta", "1b", 0.5, 0.5, 0.2916], ["Co", "1a", 0, 0, 0.492], ["Au", "1b", 0.5, 0.5, 0.7444]], "relaxed_in": "r²SCAN", "before_relaxation": {"source": "a calculated one from the Alexandria database", "space_group": "P4mm", "cell": {"a": 3.189, "c": 6.375}, "sites": [["Ta", "1a", 0, 0, 0], ["Ta", "1b", 0.5, 0.5, 0.2904], ["Co", "1a", 0, 0, 0.4752], ["Au", "1b", 0.5, 0.5, 0.7359]]}}, "run_times": {"relaxation_and_ground_state": ["The learned potential PET-OMat, first guess at the structure, which DFT may not use (4 atoms): 9 s on 4 vCPUs (Intel Xeon).", "Our DFT code, r²SCAN single point, 9 runs: from 6 s (4 atoms, 486 k-points, light settings) to 26 s (8 atoms, 256 k-points, spin-polarised, light settings) on 4 vCPUs, summing to 2.3 min.", "Our DFT code, r²SCAN single point (8 atoms, 1,734 k-points, spin-polarised): 16 s on 16 vCPUs (AMD EPYC).", "Our DFT code, r²SCAN relaxation (4 atoms, 576 k-points, spin-polarised, 7 steps): 30 s on 4 vCPUs (AMD EPYC).", "Our DFT code, r²SCAN relaxation, 3 runs (spin-polarised, 6 steps): from 24 s (4 atoms, 3,388 k-points) to 29 s (4 atoms, 3,468 k-points) on 16 vCPUs (AMD EPYC), summing to 81 s.", "Our DFT code, r²SCAN single point with band energies (8 atoms, 1,734 k-points, bands at 168 k-points, spin-polarised): 27 s on 16 vCPUs (AMD EPYC).", "Our DFT code, r²SCAN single point with density of states (8 atoms, 243 k-points, 1,944-point k-mesh for the density of states, spin-polarised): 17 s on 16 vCPUs (AMD EPYC).", "Our DFT code, r²SCAN+SOC single point with density of states (8 atoms, 243 k-points, 1,944-point k-mesh for the density of states): 38 s on 16 vCPUs (Intel Xeon).", "Together these used 59 vCPU-minutes."]}}